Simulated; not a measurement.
{"formula": "CdSnP2", "space_group": "I-42d", "property": "surface energy and band edges", "of": {"face": "(1 1 0)", "termination": "CdSnP2, with CdSnP2 at 2.09 Å beneath it as cut"}, "method": {"name": "r²SCAN+rVV10 on a slab, with HSE06 for the band edges that are marked so", "program": "dft", "known_error": "In our tests on ten faces, ionisation energies were on average 0.4 eV off in HSE06 and 0.8 in r²SCAN, and up to 1.1 and 1.7 too low (MgO), and seven faces' affinities 0.3 and 0.4 eV off on average, and up to 0.9 and 1.2; the surface energy is untested."}, "notes": ["The cut breaks 4.1 Cd–P (2.56 Å) and 4.1 Sn–P (2.52 Å) bonds per nm², for the two new faces together.", "The slab is bare and stoichiometric. A learned potential (PET-OMat) chose its cut and starting positions, from which r²SCAN+rVV10 relaxed it, with its middle held. A reconstruction may have been missed.", "The values leave out spin–orbit coupling."], "caution": "The crystal's structure or ground state is in some doubt; see the notes after the results.", "structure": {"cell": {"a": 5.911, "c": 11.551}, "sites": [["Cd", "4a", 0, 0, 0], ["Sn", "4b", 0, 0, 0.5], ["P", "8d", 0.2571, 0.25, 0.125]], "relaxed_in": "r²SCAN+rVV10", "starting_structure": "a calculated one from the Materials Project", "slab": {"atoms": 40, "thickness_A": 20.9, "surface_cell": {"a": 7.13, "b": 7.13, "gamma": 108.2}}}, "values": {"surface_energy_J_per_m2": 0.83, "ionisation_energy_eV": 5.36, "electron_affinity_eV": 4.54, "ionisation_energy_hse06_eV": 5.55, "electron_affinity_hse06_eV": 4.34, "gap_at_face_eV": 0.81, "tensile_surface_stress_averaged_over_directions_N_per_m": 0.6, "outer_atoms_move_out_from_slab_middle_A": {"P": {"least": 0.12, "greatest": 0.36}, "Cd": -0.41, "Sn": -0.45}}, "measured": ["Measured on CdSnP2 (chalcopyrite, I-42d): electron affinity 4.41 eV."], "ground_state": {"method": "r²SCAN+rVV10", "program": "dft", "energy_above_hull_meV_per_atom": 0, "magnetic_order": "none"}, "notes_on_the_results": {"notes": ["The remaining notes are on the crystal's structure and ground state.", "At its size, the gap in r²SCAN+rVV10 is typically 20 to 40% too narrow, by our tests, and can be under half the real one."]}, "run_times": {"this_property": ["The learned potential PET-OMat, first guess at the structure, which DFT may not use (8 atoms): 10 s on 4 vCPUs (AMD EPYC).", "The learned potential PET-OMat, screening and relaxations of candidate slabs, 5 runs (at most 128 atoms): from 26 s (1 face) to 3.4 min (13 faces) on 16 vCPUs, summing to 6.3 min.", "r²SCAN+rVV10 relaxation in a fixed cell, 8 runs (cell with vacuum): from 99 s (24 atoms, 16 k-points, 3 steps) to 1.9 h (96 atoms, 8 k-points, 9 steps) on 16 vCPUs (AMD EPYC), summing to 4.0 h.", "r²SCAN+rVV10 single point, 24 runs: from 17 s (8 atoms, 1,200 k-points) to 30 min (64 atoms, 40 k-points, cell with vacuum) on 16 vCPUs, summing to 94 min.", "r²SCAN+rVV10 single point, 7 runs: from 17 s (8 atoms, 165 k-points) to 2.1 min (24 atoms, 9 k-points, cell with vacuum) on 4 vCPUs (AMD EPYC), summing to 5.0 min.", "r²SCAN+rVV10 single point with band energies, 4 runs (cell with vacuum): from 5.1 min (40 atoms, 16 k-points, bands at 20 k-points) to 22 min (96 atoms, 10 k-points, bands at 13 k-points) on 16 vCPUs, summing to 49 min.", "r²SCAN+rVV10 single point with band energies, 2 runs (8 atoms, bands at 1 k-point): 13 s (75 k-points) and 14 s (5×5×5 k-mesh) on 4 vCPUs (AMD EPYC).", "HSE06 single point, 3 runs: from 16 s (8 atoms, 75 k-points) to 46 min (48 atoms, 6 k-points, cell with vacuum) on 16 vCPUs (AMD EPYC), summing to 53 min.", "HSE06 single point (64 atoms, 3 k-points, cell with vacuum): 43 min on 32 vCPUs (AMD EPYC).", "HSE06 single point, unfinished (48 atoms, 6 k-points, cell with vacuum): 5.0 h on 16 vCPUs (AMD EPYC).", "Together these used 221 vCPU-hours.", "These runs were for 7 cuts of its faces together."]}}